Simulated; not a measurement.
{"formula": "ScCrF5", "space_group": "P2_1/c", "property": "electric field gradients and quadrupole couplings", "method": {"name": "r²SCAN+U (U = 1 eV on Cr)", "program": "dft", "known_error": "In our tests on 74 crystals, none a known magnet or with a U, 83 quadrupole couplings lay typically 10% from the measured ones, but small ones can be far off, and in four salts with nearly degenerate d orbitals Fe's Mössbauer splittings were mostly 1.6 to 3 times too large."}, "notes": ["The gradients are for atoms at rest. Vzz is the tensor's principal value of largest size. A coupling is the size of eQVzz/h, for the isotope's tabulated quadrupole moment Q (Stone, IAEA, INDC(NDS)-0833, 2021). A site's number counts its element's sites in the structure's order.", "The gradients are those of the magnetic state, whose order, uneven filling of the orbitals or slight distortion can give a site a gradient or an asymmetry that the structure's symmetry forbids. Where it makes a site's atoms differ, the largest is given. An NQR line leaves out the hyperfine field of that order, which would split it.", "The remaining notes are on the crystal's structure and ground state.", "In our tests on five chlorides and bromides, the gap in r²SCAN with a U was up to 1.5 eV too narrow. We have tested no fluoride, whose gap may be several eV too narrow.", "r²SCAN+U can choose the wrong magnetic order, or give one to a crystal that really has none."], "caution": "Some of these results are doubtful; see the notes after them.", "structure": {"cell": {"a": 5.433, "b": 9.986, "c": 7.954, "beta": 105.61}, "sites": [["Sc", "4e", 0.0766, 0.2439, 0.363], ["Cr", "4e", 0.4978, 0.5035, 0.7231], ["F", "4e", 0.106, 0.2163, 0.6184], ["F", "4e", 0.1909, 0.605, 0.2156], ["F", "4e", 0.1932, 0.6167, 0.6617], ["F", "4e", 0.3505, 0.1046, 0.3789], ["F", "4e", 0.3527, 0.1116, 0.937]], "relaxed_in": "r²SCAN+U (U = 1 eV on Cr)", "starting_structure": "a calculated one from the Alexandria database"}, "values": {"sites": {"Sc": {"Vzz_1e21_V_per_m2": 1.0, "asymmetry": 0.76, "Vzz_axis": "towards a neighbouring F", "isotope": "45Sc", "quadrupole_coupling_size_MHz": 5.31, "highest_NQR_line_MHz": 1.07}, "Cr": {"Vzz_1e21_V_per_m2": -1.25, "asymmetry": 0.55, "isotope": "53Cr", "quadrupole_coupling_size_MHz": 4.54, "highest_NQR_line_MHz": 2.38}, "F1": {"Vzz_1e21_V_per_m2": 5.14, "asymmetry": 0.21}, "F2": {"Vzz_1e21_V_per_m2": 7.88, "asymmetry": 0.14}, "F3": {"Vzz_1e21_V_per_m2": 7.95, "asymmetry": 0.14}, "F4": {"Vzz_1e21_V_per_m2": 6.95, "asymmetry": 0.41}, "F5": {"Vzz_1e21_V_per_m2": -5.64, "asymmetry": 0.89}}}, "ground_state": {"method": "r²SCAN+U", "program": "dft", "energy_above_hull_meV_per_atom": 24, "magnetic_order": "ferromagnetic", "kind_of_order_is_decided_in_this_method": false}, "notes_on_the_results": {"notes": ["Where the asymmetry is near 1, Vzz's sign and axis say little.", "The remaining notes are on the crystal's structure and ground state.", "The lowest calculated mixture of competing phases rests on the fitted energy of Cr, with which that metal's compounds are usually off by 0.1 eV for each of its atoms, and seldom by over 0.3. Alloys and other metal-rich compounds of Cr are left out in r²SCAN+U, and one of them might lower the mixture.", "The magnetic order is undecided, since the lowest states are too close to rank with confidence.", "The gap depends on the order: in r²SCAN+U and on the same k-points, another state, with opposed spins and no net moment, has a gap that is 0.15 eV wider.", "The electrons with a U may settle in several states, and this is the lowest that a search found in this cell."]}, "run_times": {"this_property": ["r²SCAN+U single point with electric field gradients (28 atoms, 108 k-points, spin-polarised): 45 s on 16 vCPUs (AMD EPYC)."]}}